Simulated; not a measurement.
{"property": "binding of a point defect to a dislocation", "host": "GaP", "host_structure": "zinc-blende", "dislocation": "30° Shockley partial", "burgers_vector": "1/6⟨112⟩, 2.23 Å long", "line": "⟨110⟩", "glide_plane": "{111}", "core": "P core", "form": "glide set, with its core atoms paired along the line", "defect": "interstitial Cu", "series": ["Interstitials at the 30° Shockley partial (P core) in GaP, by defect", "Interstitial Cu at the dislocations of GaP, by dislocation"], "definition": "The defect's energy in the perfect crystal less that at its best place found at the core, each over the same cell without it, so that a positive value means attraction. The defect is defined by the atoms added and removed, and may take any shape. The main value has the Fermi level at the middle of each method's own gap, and on each side the charge that HSE06 makes stable there, among those found. The cores' own bands keep their filling.", "cell": "A periodic cell of 576 atoms, 15.4 Å long along the line, has two straight dislocations of opposite sign, joined by a ribbon of intrinsic stacking fault. Each lies 19 Å from the nearest other, and the cell was strained to cancel its mean stress, except along the line. The two cores are chemically unlike, and can carry opposite charges, which shifts each one's electrostatic potential. One dislocation takes the defect.", "method": "Plane-wave PAW DFT in our DFT code, at 0 K, with no vibrations or spin–orbit coupling. Every run has a cutoff of 330 eV (the middle of its fade, and below the program's default for many elements) and Gaussian smearing of 0.01 eV. r²SCAN relaxed the structures, at its own lattice. The values in HSE06 and a dielectric-dependent r²SCAN hybrid (10.7% exact exchange, which is 1/ε∞ in r²SCAN) are single points on those. Each supercell's energy follows our DFT code's search for lower electronic states, magnetic ones included. The reference is a perfect supercell of 576 atoms with the same length along the line. Forces are under 0.02 eV/Å, at the k-point (¼, ¼, ¼). Charged cells have Kumagai and Oba's correction, with r²SCAN's static permittivity (a mean of 11.4), and the two cells are aligned by the potential at the atoms farthest from the cores. A charge counts only where our own test finds its carriers bound to the defect, and not spread through the cell or along a core. A carrier that only a hybrid's own relaxation would trap is missed.", "search": "At the core the learned potential PET-MAD made 96 relaxations, from unlike hollows and other places and from random leaps. At each charge of the main search another learned potential relaxed 76 starts. In 176 more in all, the interstitial had changed places with a near atom. DFT relaxed 20 structures: the lowest of those, and at other charges its own lowest and some with a bond opened, and some for their likeness to the crystal's best. The perfect crystal was searched likewise, with 14 in DFT.", "known_errors": "This kind of calculation missed its small check against measurements. In Si, r²SCAN binds neutral O 44% and neutral B 90% more strongly than measured, and neutral Au 53% more weakly, though measurements average over sites. A weaker check of sites, mostly against images of nitride alloys, passed with 9 of 10: in eight cases in GaN, AlN and diamond (four from one experiment) r²SCAN puts the solute on the observed side of the core, as its size alone would, and in GaN it picks the dislocation that gathers more Al, but not the one that gathers more Mg. Binding energies in other hosts, and the charge levels, are unchecked. In 15 repeats, a cell with 1.8 times the atoms changed r²SCAN's binding by 0.025 eV (3%) on average, and by up to 0.08 eV (20%) for a charged dopant in GaAs. In 5, a longer line changed it by 0.016 eV (1%) on average. In 29 random cases, two searches from different seeds, one twice as wide and neither with exchanges of atoms, gave main values within 0.05 eV in 25. For a vacancy and an interstitial in SiC they differed by 0.6 and 0.7 eV (19 and 66%). In 6 cases the energy at some charge differed by over 0.1 eV, so the other charges and the levels are less sure. On 67 bindings in 14 semiconductors, r²SCAN in VASP differed by 0.024 eV (2%) on average, and at most by 0.18 eV (43%), for Cu in InP. That leaves out five in which VASP ended in another spin state, and those in which it gave no value. In 58 tests of r²SCAN, PBEsol and RPBE on small cells, these settings gave forces within 0.5% of those at 600 eV with the default cores.", "doubts": ["A charged defect's binding here includes the electrostatic potential of a charged line, which depends on the distance to the other core, and in a real crystal on its screening."], "charge": {"at_the_core": -1, "in_the_perfect_crystal": 1}, "binding_energy_eV": {"r²SCAN": 1.69, "HSE06": 1.39, "dielectric-dependent r²SCAN hybrid": 1.64}, "agreement": "All find attraction. They span 0.30 eV, or 19% of their mean size.", "by_charge": {"+3": {"r²SCAN at the core": "changes the other dislocation's bonds, probably by passing carriers to it", "r²SCAN in the perfect crystal": "leaves holes in a band"}, "+1": {"r²SCAN at the core": "3 P + 3 Ga at 2.26–2.62 Å, 0.0 μB", "r²SCAN in the perfect crystal": "4 P + 6 Ga at 2.39–2.79 Å, 0.0 μB", "binding_eV": {"r²SCAN": 0.14, "HSE06": 0.03}}, "0": {"r²SCAN at the core": "3 P + 3 Ga at 2.25–2.52 Å, 1.0 μB, and metastable, as freeing carriers to a band gains 0.77 eV", "r²SCAN in the perfect crystal": "4 P + 6 Ga at 2.39–2.79 Å, 1.0 μB"}, "−1": {"r²SCAN at the core": "2 P + 2 Ga at 2.19–2.72 Å, 0.0 μB", "r²SCAN in the perfect crystal": "3 P + 1 Ga at 2.17–2.33 Å, 0.0 μB", "binding_eV": {"r²SCAN": 3.24, "HSE06": 3.29}}, "−2": {"r²SCAN at the core": "2 P + 1 Ga at 2.19–2.50 Å, 1.0 μB, but not stable while the clean core is neutral, so the core itself may hold these carriers", "r²SCAN in the perfect crystal": "not calculated"}, "−3": {"r²SCAN at the core": "2 P + 2 Ga at 2.17–2.69 Å, 0.0 μB, but not stable while the clean core is neutral, so the core itself may hold these carriers", "r²SCAN in the perfect crystal": "leaves electrons in a band"}}, "charge_levels": {"about": "Transitions between the charges that count, in eV above the perfect crystal's valence edge, so with no shallow, hydrogen-like ones. HSE06 has only the charges that r²SCAN makes stable in or near its gap, at the core or in the crystal. The core's are given only within the window in which the clean core stays neutral, as judged by the clean array's bands and by opening a bond to trap two carriers.", "r²SCAN": {"crystal's_gap": 1.85, "in_the_perfect_crystal": {"+1/0": 1.69, "0/−1": 1.7}, "window": [0.29, 1.0], "at_the_core": "none found", "binding_eV_with_the_Fermi_level_at_the_window's_ends": [0.43, 1.85]}, "HSE06": {"crystal's_gap": 2.23, "in_the_perfect_crystal": {"+1/−1": 2.07}, "window": [0.36, 1.34], "at_the_core": {"+1/−1": 0.44}, "binding_eV_with_the_Fermi_level_at_the_window's_ends": [0.03, 1.83]}}, "by_place": {"about": "r²SCAN's binding at each unlike place that it relaxed, with the charge +1 there and in the perfect crystal.", "columns": ["x from the core's middle (Å)", "y", "the clean site's volume (% over the crystal's)", "nearest atoms", "binding (eV)"], "rows": [[-0.3, 1.3, 4.1, "3 P + 3 Ga at 2.26–2.62 Å", 0.14], [-0.1, 1.3, 3.9, "3 P + 3 Ga at 2.25–2.59 Å", 0.11], [-0.5, 1.7, 4.5, "4 P + 3 Ga at 2.37–2.92 Å", 0.03], [-1.9, 4.9, 2.0, "4 P + 5 Ga at 2.36–2.89 Å", 0.0], [-4.4, -0.4, 1.5, "3 P + 3 Ga at 2.25–2.54 Å", -0.05], [2.7, 1.9, 2.0, "4 P + 4 Ga at 2.35–2.77 Å", -0.07], [-1.3, -4.6, -2.0, "4 P + 6 Ga at 2.35–2.83 Å", -0.11], [2.0, -4.6, -1.1, "4 P + 6 Ga at 2.35–2.89 Å", -0.11]]}, "structures_in_r²SCAN": {"about": "Of the main states. Atoms are given in Å from the guest, with z along the line, and at the core y normal to {111}. The crystal's nearest neighbours are 2.36 Å apart. An interstitial's clean site is the six nearest atoms of the clean cell. A Löwdin charge depends on its basis, and suits only a comparison of the two places.", "clean_core": {"period_ang": 7.71, "in_7.71_ang_of_line": {"rings_of_3_4_5_or_7_atoms": {"5": 3}, "atoms_without_their_four_usual_neighbours": {"P bonded to 3 Ga and 1 P": 2}}, "shortest_and_longest_bonds_ang": {"Ga–P": [2.31, 2.46], "P–P": [2.26, 2.26]}, "least_and_greatest_bond_angle_deg": [90, 126]}, "at_the_core": {"ang_from_the_core's_middle": 0.8, "side": "the extra half-plane's (compressed)", "clean_site's_Voronoi_volume_percent_over_the_crystal's": 2.0, "electron's_potential_energy_at_the_clean_site_over_the_far_atoms'_eV": -0.4, "nearest_atoms": "2 P + 2 Ga at 2.19–2.72 Å", "host_atoms_that_moved_over_0.3_bonds": 1, "Lowdin_charge_e": 0.73, "moment_added_to_the_cell_muB": 0.0, "charge_correction_eV": 0.07, "atoms": ["Cu 0.00 0.00 0.00", "P 0.03 0.02 2.19", "P -0.04 0.04 -2.20", "Ga -1.99 1.00 -1.11", "Ga 0.03 -2.24 -1.55", "Ga 2.07 0.95 -1.89", "Ga 2.11 0.98 2.05", "P 3.20 0.19 0.09", "P 1.12 -3.02 0.40", "P -3.13 0.21 0.83", "Ga 0.04 -2.27 2.39", "Ga -1.98 1.01 2.79", "P -1.66 3.33 -0.71", "P -2.17 -3.01 -1.29", "Ga -3.23 -2.16 0.67", "Ga 3.30 -2.17 0.24", "P 1.84 3.30 1.61", "Ga 0.63 4.04 -0.40"]}, "in_the_perfect_crystal": {"nearest_atoms": "4 P + 6 Ga at 2.39–2.79 Å", "host_atoms_that_moved_over_0.3_bonds": 0, "Lowdin_charge_e": 0.88, "moment_added_to_the_cell_muB": 0.0, "charge_correction_eV": 0.06, "atoms": ["Cu 0.00 0.00 0.00", "P 0.00 -2.39 0.00", "P 2.26 0.80 0.00", "P -1.13 0.80 -1.95", "P -1.13 0.80 1.95", "Ga 2.28 -1.61 0.00", "Ga -1.14 -1.61 -1.97", "Ga 1.14 1.61 -1.97", "Ga -1.14 -1.61 1.97", "Ga 1.14 1.61 1.97", "Ga -2.28 1.61 0.00"]}}, "run_times": ["r²SCAN relaxation of the host alone in the dipole's cell, with a search for lower electronic states, in our DFT code (576 atoms): 46 s on one H200.", "a search of a defect's sites and shapes, with the learned potential PET-MAD, 2 runs (576 atoms): 351 to 477 s each on 16 vCPUs (AMD EPYC).", "r²SCAN relaxation of the defect in the dipole's cell, with a search for lower electronic states, in our DFT code, 20 runs (577 atoms): 56 to 221 s each on one H100.", "relaxations with a learned potential, and not DFT, 16 runs (577 atoms): 4 to 36 s each on one shared H100.", "r²SCAN relaxation of the host after the guest has left, in the dipole's cell, with a search for lower electronic states, in our DFT code, 3 runs (576 atoms): 62 to 71 s each on one H100.", "HSE06 single point of the defect in the dipole's cell, with a search for lower electronic states, in our DFT code, 4 runs (577 atoms): 109 to 115 s each on one H100.", "HSE06 single point of the host alone in the dipole's cell, with a search for lower electronic states, in our DFT code (576 atoms): 86 s on one H100.", "r²SCAN relaxation of carriers that the clean core traps, in the dipole's cell, with a search for lower electronic states, in our DFT code, 2 runs (576 atoms): 45 to 58 s each on one H200.", "HSE06 single point of carriers that the clean core traps, in the dipole's cell, with a search for lower electronic states, in our DFT code (576 atoms): 82 s on one H200.", "dielectric-dependent r²SCAN hybrid single point of the defect in the dipole's cell, with a search for lower electronic states, in our DFT code (577 atoms): 138 s on one H100.", "dielectric-dependent r²SCAN hybrid single point of the host alone in the dipole's cell, with a search for lower electronic states, in our DFT code (576 atoms): 116 s on one H200.", "r²SCAN relaxation of the host alone in the perfect supercell, with a search for lower electronic states, in our DFT code (576 atoms): 35 s on one H200.", "r²SCAN relaxation of the defect in the perfect supercell, with a search for lower electronic states, in our DFT code, 14 runs (577 atoms): 55 to 110 s each on one H100.", "HSE06 single point of the defect in the perfect supercell, with a search for lower electronic states, in our DFT code, 3 runs (577 atoms): 108 to 146 s each on one H100.", "HSE06 single point of the host alone in the perfect supercell, with a search for lower electronic states, in our DFT code (576 atoms): 79 s on one H200.", "dielectric-dependent r²SCAN hybrid single point of the defect in the perfect supercell, with a search for lower electronic states, in our DFT code (577 atoms): 135 s on one H100.", "dielectric-dependent r²SCAN hybrid single point of the host alone in the perfect supercell, with a search for lower electronic states, in our DFT code (576 atoms): 112 s on one H200."]}